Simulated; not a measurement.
{"formula": "MnFe", "space_group": "P4/nmm", "property": "magnetocrystalline anisotropy and orbital moments", "method": {"name": "r²SCAN with spin–orbit coupling, in the projected form, by second variation, summed by tetrahedra", "program": "dft", "known_error": "On 20 ferromagnetic metals in our tests, given their measured structures and orders, it had the measured easy direction for 16 and the anisotropy constant within a factor of two for 10, but another order can reverse its sign. r²SCAN has no unique form for spins that can tilt. On 60 random magnets with small cells, in the DFT code but with smearing, older PAW data and coarser k-meshes, the spin–orbit part in its multicollinear form, which we trust less, differed from the projected form's by a median of 21%, and had the other sign for 6. In the projected form, second variation came within 10% of self-consistent runs for 56 of the 58 of those that had both."}, "notes": ["The anisotropy is for 0 K, and includes the dipolar energy. We haven't tested the orbital moments against measurements.", "The remaining notes are on the crystal's structure and ground state.", "r²SCAN puts the magnetic metals Cr, Fe and Co too low in energy beside many of their compounds, so one that has been made can seem unstable, most of all where that element is among its competing phases.", "r²SCAN can give a metal moments that are too large, or that the real one lacks, and can choose the wrong order.", "r²SCAN's large moments on Mn made several metals' volumes over 5% too large in our tests."], "values": {"anisotropy_constant_MJ_per_m3": -3.58, "anisotropy_energy_meV_per_magnetic_atom": -0.29, "easy_plane_at_right_angles_to": "c", "direction_is_clear_of_the_k_point_error": true, "orbital_moments_μB": {"spins along c": {"Mn": 0.003, "Fe": 0.047}, "spins along a": {"Mn": 0.005, "Fe": 0.046}}}, "structure": {"origin_choice": 2, "cell": {"a": 2.69, "c": 7.257}, "sites": [["Mn", "2c", 0.25, 0.25, 0.1312], ["Fe", "2c", 0.25, 0.25, 0.6197]], "relaxed_in": "r²SCAN", "starting_structure": "a calculated one from the Alexandria database"}, "ground_state": {"method": "r²SCAN", "program": "dft", "energy_above_hull_meV_per_atom": 82, "magnetic_order": "antiferromagnetic"}, "notes_on_the_results": {"notes": ["In the calculated order, spins are parallel out to 2.62 Å, and opposed in half of the Mn–Mn pairs at 2.69 Å and in none of the Fe–Mn pairs at 3.54 Å. The real crystal's pattern can be another.", "Spin–orbit coupling is added to the collinear state by second variation. In r²SCAN the spin moments within atomic spheres are Mn ±3.50, Fe ±2.99 μB. The magnetic atoms are taken to be those of Mn and Fe.", "The spins lie in the plane at right angles to c. Along c they cost 0.293 meV per magnetic atom more, so K = −3.58 MJ/m³, to within about 0.06 from the k-points and how they are summed.", "In meV per magnetic atom, the energy along a less that along c is made of −0.061 from spin–orbit coupling in second variation with smearing, −0.010 from removing the smearing and −0.223 from the dipolar fields between the atoms (without a sample's shape). Half the change in each element's spin–orbit energy is Mn −0.007, Fe −0.053. That splits what two elements cause together equally between them, and would add up to the first part if second order were exact.", "Orbital moments are means over a site's atoms, projected on orthogonalised (Löwdin) atomic orbitals, in second variation, and positive where parallel to the atom's spin.", "The dipolar part is summed over the spin density of the run without spin–orbit coupling. It leaves out each atom's field on itself, taking an atom to be all the points that lie nearest to it.", "In its projected form, r²SCAN sees the spin density only along the direction that is being tested, so a tilt of the spins away from that direction has no exchange field.", "The finest k-mesh has 3,200 points. The directions' energies are summed on it by tetrahedra, which have no smearing but converge more slowly with the k-mesh. The density, the spin and orbital moments and the elements' shares have a Gaussian smearing of 0.1 eV. The PAW data and the cutoff, of 561 eV, are the defaults of the DFT code."]}, "run_times": {"this_property": ["r²SCAN single point (8 atoms, 400 k-points, spin-polarised): 42 s on 4 vCPUs (Intel Xeon).", "NumPy and SciPy, dipolar sum over the spin density: 6 s on 4 vCPUs (Intel Xeon).", "r²SCAN single point with force-theorem magnetic anisotropy, continued from the converged state (8 atoms, 400 k-points, 3,200-point k-mesh for the non-self-consistent bands, spin-polarised): 5.8 min on 4 vCPUs (Intel Xeon).", "Together these used 27 vCPU-minutes."]}}